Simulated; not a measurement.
{"formula": "Cd2SeS", "space_group": "P3m1", "property": "surface energy and band edges", "of": {"face": "(1 0 -1 0)", "terminations": ["CdSe, with CdS at 1.22 Å beneath it as cut", "CdS, with CdSe at 1.22 Å beneath it as cut"]}, "method": {"name": "r²SCAN+rVV10 on a slab, with HSE06 for the band edges that are marked so", "program": "dft", "known_error": "In our tests on ten faces, ionisation energies were on average 0.4 eV off in HSE06 and 0.8 in r²SCAN, and up to 1.1 and 1.7 too low (MgO), and seven faces' affinities 0.3 and 0.4 eV off on average, and up to 0.9 and 1.2; the surface energy is untested."}, "notes": ["The band edges are the crystal's own, and leave out the face's states in the gap, which either side may hold.", "The cut breaks 3.4 Cd–S (2.56 Å) and 3.4 Cd–Se (2.62 Å) bonds per nm², for the two new faces together.", "The slab's two sides differ, so its energy and stress are their means, and any pair of numbers is in the order of the terminations.", "The slab is bare and stoichiometric. A learned potential (PET-OMat) chose its cut and starting positions, from which r²SCAN+rVV10 relaxed it, with its middle held. A reconstruction may have been missed.", "The remaining notes are on the crystal's structure and ground state.", "The gap in r²SCAN+rVV10 is typically 20 to 30% too narrow, by our tests."], "structure": {"cell": {"a": 4.227, "c": 6.896}, "sites": [["Cd", "1a", 0, 0, 0], ["Cd", "1b", "1/3", "2/3", 0.4787], ["Se", "1a", 0, 0, 0.6162], ["S", "1b", "1/3", "2/3", 0.111]], "relaxed_in": "r²SCAN+rVV10", "starting_structure": "a calculated one from the Materials Project", "slab": {"atoms": 24, "thickness_A": 22.0, "surface_cell": {"a": 4.23, "b": 6.9, "gamma": 90.0}}}, "values": {"mean_surface_energy_J_per_m2": 0.47, "ionisation_energy_eV": [6.13, 6.01], "electron_affinity_eV": [4.94, 4.82], "ionisation_energy_hse06_eV": [6.44, 6.31], "electron_affinity_hse06_eV": [4.71, 4.58], "filled_surface_states_above_valence_top_eV": 0.13, "mean_tensile_surface_stress_averaged_over_directions_N_per_m": 0.1, "outer_atoms_move_out_from_slab_middle_A": [{"Cd": -0.69, "Se": 0.34}, {"Cd": -0.53, "S": 0.05}]}, "ground_state": {"method": "r²SCAN+rVV10", "program": "dft", "energy_above_hull_meV_per_atom": 7, "magnetic_order": "none"}, "run_times": {"this_property": ["The learned potential PET-OMat, first guess at the structure, which DFT may not use (4 atoms): 5 s on 4 vCPUs (AMD EPYC).", "The learned potential PET-OMat, screening and relaxations of candidate slabs, 4 runs (at most 128 atoms): from 32 s (1 face) to 3.5 min (12 faces) on 16 vCPUs (AMD EPYC), summing to 6.5 min.", "r²SCAN+rVV10 relaxation in a fixed cell, 3 runs (cell with vacuum): from 35 s (24 atoms, 12 k-points, 8 steps) to 40 s (40 atoms, 9 k-points, 4 steps) on 16 vCPUs (AMD EPYC), summing to 1.9 min.", "r²SCAN+rVV10 relaxation in a fixed cell (16 atoms, 12 k-points, cell with vacuum, 4 steps): 21 s on 4 vCPUs (AMD EPYC 9R05).", "r²SCAN+rVV10 single point, 11 runs: from 19 s (24 atoms, 15 k-points, cell with vacuum) to 3.5 min (64 atoms, 42 k-points, cell with vacuum) on 16 vCPUs, summing to 15 min.", "r²SCAN+rVV10 single point, 8 runs: from 5 s (4 atoms, 105 k-points) to 90 s (4 atoms, 1,924 k-points) on 4 vCPUs, summing to 3.6 min.", "r²SCAN+rVV10 single point with band energies, 2 runs (cell with vacuum): 40 s (24 atoms, 15 k-points, bands at 26 k-points) and 67 s (40 atoms, 9 k-points, bands at 20 k-points) on 16 vCPUs (AMD EPYC).", "r²SCAN+rVV10 single point with band energies, 2 runs (4 atoms, bands at 1 k-point): 6 s (75 k-points) and 7 s (196 k-points) on 4 vCPUs (AMD EPYC).", "HSE06 single point (4 atoms, 196 k-points): 19 s on 16 vCPUs (Intel Xeon).", "HSE06 single point, 2 runs (cell with vacuum): 1.7 min (16 atoms, 6 k-points) and 7.4 min (28 atoms, 4 k-points) on 16 vCPUs (AMD EPYC).", "Together these used 9.5 vCPU-hours.", "These runs were for 5 cuts of its faces together."]}}